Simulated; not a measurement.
{"formula": "C6H18Cl2CoN18O4", "space_group": "P1", "property": "effective masses", "method": {"name": "r²SCAN+rVV10 without spin–orbit coupling or phonons, as the bare bands' conductivity masses, averaged over each edge's carriers at 300 K", "program": "The DFT code and BoltzTraP2 26.3.1"}, "notes": ["A carrier's mass is the harmonic mean over directions.", "The distance to the next band is the least at one k-point, among the states within 0.1 eV of the edge.", "A density-of-states mass is that of one band with both spins which would hold as many carriers.", "The moments are held in their order, which a real crystal may have lost at 300 K. Another order, even of nearly the same energy, can halve or double a heavy mass.", "Values are capped at 50 mₑ. A heavier mass is only rough, and the interpolation's noise can make it far too light.", "Coordinates of k are in the reciprocal axes of the conventional cell.", "The remaining notes are on the crystal's structure and ground state.", "Without a U, the gap in r²SCAN+rVV10 of a compound with moments on an open d shell can be several times too narrow.", "r²SCAN+rVV10 can choose the wrong magnetic order, or give one to a crystal that really has none."], "caution": "Some of these results are doubtful; see the notes after them.", "structure": {"cell": {"a": 6.112, "b": 8.982, "c": 9.186, "alpha": 119.19, "beta": 90.38, "gamma": 90.92}, "sites": [["Co", "1a", 0, 0, 0], ["C", "1a", 0.0758, 0.3178, 0.0274], ["C", "1a", 0.0804, 0.9829, 0.2807], ["C", "1a", 0.0935, 0.7183, 0.6907], ["C", "1a", 0.3994, 0.324, 0.9336], ["C", "1a", 0.4087, 0.0758, 0.3757], ["C", "1a", 0.4132, 0.6071, 0.6641], ["O", "1a", 0.1243, 0.331, 0.6733], ["O", "1a", 0.7963, 0.1806, 0.662], ["O", "1a", 0.8095, 0.4823, 0.8132], ["O", "1a", 0.8185, 0.3384, 0.5181], ["N", "1a", 0.1576, 0.1635, 0.9618], ["N", "1a", 0.1674, 0.0491, 0.1932], ["N", "1a", 0.176, 0.4959, 0.4082], ["N", "1a", 0.1919, 0.7939, 0.8377], ["N", "1a", 0.1949, 0.5965, 0.0688], ["N", "1a", 0.1947, 0.9399, 0.5126], ["N", "1a", 0.2249, 0.4234, 0.0139], ["N", "1a", 0.2264, 0.5996, 0.5773], ["N", "1a", 0.2275, 0.9967, 0.3972], ["N", "1a", 0.3644, 0.1674, 0.9026], ["N", "1a", 0.378, 0.1064, 0.2519], ["N", "1a", 0.3982, 0.7243, 0.8202], ["N", "1a", 0.7869, 0.2395, 0.1381], ["N", "1a", 0.8141, 0.866, 0.0781], ["N", "1a", 0.8184, 0.918, 0.7905], ["N", "1a", 0.8739, 0.3576, 0.0916], ["N", "1a", 0.8753, 0.9161, 0.2474], ["N", "1a", 0.8873, 0.7536, 0.6636], ["H", "1a", 0.1671, 0.3732, 0.3858], ["H", "1a", 0.2094, 0.0438, 0.6285], ["H", "1a", 0.2114, 0.6148, 0.9682], ["H", "1a", 0.3059, 0.5084, 0.3451], ["H", "1a", 0.3211, 0.6599, 0.151], ["H", "1a", 0.3212, 0.8606, 0.4973], ["H", "1a", 0.5431, 0.3727, 0.9019], ["H", "1a", 0.5505, 0.5259, 0.6069], ["H", "1a", 0.5538, 0.1061, 0.4532], ["H", "1a", 0.6254, 0.2185, 0.1051], ["H", "1a", 0.6514, 0.8892, 0.076], ["H", "1a", 0.6567, 0.9046, 0.8107], ["H", "1a", 0.7982, 0.2909, 0.2645], ["H", "1a", 0.8267, 0.8338, 0.2889], ["H", "1a", 0.8295, 0.0024, 0.7459], ["H", "1a", 0.834, 0.7373, 0.0052], ["H", "1a", 0.8411, 0.4829, 0.1693], ["H", "1a", 0.8417, 0.7224, 0.5446], ["Cl", "1a", 0.599, 0.677, 0.3388], ["Cl", "1a", 0.8879, 0.3333, 0.667]], "relaxed_in": "r²SCAN+rVV10", "starting_structure": "a measured one from the Crystallography Open Database"}, "values": {"electron_mass_mₑ": "over 50", "electron_masses_by_direction_mₑ": {"at 5° from b": "over 50", "at 29° from [111]": "over 50", "at 20° from [1−1−1]": "over 50"}, "electron_density_of_states_mass_mₑ": 16, "effective_density_of_conduction_states_at_300_K_per_cm3": 1.6e+21, "conduction_bottom_at": "zone-boundary point k = (0.5, −0.5, 0)", "distance_to_the_next_conduction_band_of_its_spin_eV": 1.39, "distance_to_the_conduction_bottom_of_the_other_spin_eV": 1.04, "hole_mass_mₑ": "over 50", "hole_masses_by_direction_mₑ": {"at 9° from [01−1]": "over 50", "at 11° from a": "over 50", "at 9° from [011]": "over 50"}, "hole_density_of_states_mass_mₑ": 17, "effective_density_of_valence_states_at_300_K_per_cm3": 1.7e+21, "valence_top_at": "zone-boundary point k = (0, 0.5, 0)", "distance_to_the_next_valence_band_of_its_spin_eV": 0.89, "distance_to_the_valence_top_of_the_other_spin_eV": 0.62}, "ground_state": {"method": "r²SCAN+rVV10", "program": "dft", "energy_above_hull_meV_per_atom": 431, "magnetic_order": "ferromagnetic", "kind_of_order_is_decided_in_this_method": false}, "notes_on_the_results": {"notes": ["The conduction band comes within 0.02 eV of its bottom at the zone-boundary point k = (0, 0.5, 0) too.", "Electrons, whose edge lies at the zone-boundary point k = (0.5, −0.5, 0): 270 mₑ at 5° from b, 420 at 29° from [111] and 960 at 20° from [1−1−1], with a harmonic mean of 420. Their band comes within 0.02 eV of that edge at the zone-boundary point k = (0, 0.5, 0), where the gap counts as direct. Their density-of-states mass, that of one band with both spins which would hold as many carriers as all their valleys do, is 16.0 mₑ. At the edge's own wavevector, the next band of its spin lies 1.59 eV higher. Among the states within 0.1 eV of the edge, that vertical distance falls to about 1.39 eV. The other spin's edge lies about 1.04 eV higher.", "Holes, whose edge lies at the zone-boundary point k = (0, 0.5, 0): 770 mₑ at 9° from [01−1], 880 at 11° from a and 2000 at 9° from [011], with a harmonic mean of 1000. Their density-of-states mass, that of one band with both spins which would hold as many carriers as all their valleys do, is 16.7 mₑ. At the edge's own wavevector, the next band of its spin lies 0.91 eV lower. Among the states within 0.1 eV of the edge, that vertical distance falls to about 0.89 eV. The other spin's edge lies about 0.62 eV lower.", "The gap of these bands, 1.46 eV, is well under HSE06's, 4.14, but HSE06 can overstate the gaps of such compounds, so either may be the nearer.", "The remaining notes are on the crystal's structure and ground state.", "Its volume ends 7% smaller than in the measured structure from which it began. The calculation leaves out thermal and zero-point expansion.", "An atom of Co has a shortest bond of 1.89 Å, against 2.06 in the starting structure. So it may have ended in a lower spin state than the real crystal's, and then the structure, moments and gap aren't the real one's.", "The crystal's relaxation began in space group P3 with 49 atoms in the primitive cell, and didn't keep that symmetry.", "The magnetic order is undecided, since the orders that were compared may have ended in different structures or states."], "on_the_method": {"known_error": "We have no test on magnets or on crystals of molecules or on bands as narrow as its electrons' and holes', whose masses depend strongly on the functional, and whose real carriers often hop as small polarons."}}, "run_times": {"this_property": ["r²SCAN+rVV10 single point with band energies, 5 runs (49 atoms, 96 k-points, spin-polarised): from 49 s (bands at 1 k-point) to 2.6 min (bands at 320 k-points) on 16 vCPUs, summing to 9.3 min.", "BoltzTraP2, band interpolation and Boltzmann transport (49 atoms, 2 bands, 71 irreducible k-points): 3 s on 4 vCPUs (AMD EPYC).", "Together these used 2.5 vCPU-hours."]}}